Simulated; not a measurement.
{"formula": "InO(OH)", "space_group": "Pmn2_1", "property": "spontaneous polarisation and its reversal", "method": {"name": "r²SCAN, by the Berry phase along a path from a relaxed non-polar structure, at 0 K", "program": "The DFT code, with our own scripts for that structure, the path, the branch and the barrier", "known_error": "In our only test against measurement of a route that moves protons, the tilting of thiourea's molecules, the polarisation was 1.9 times the measured one, and in ice a route that passes them between molecules gave one opposite to the molecules' own dipoles."}, "notes": ["The polarisation is the change from the reference, a non-polar structure halfway to the reversed crystal, on the one branch that the Berry phase follows over 6 points of a path from there to the crystal, which are interpolated and not relaxed. It is the charge that this route carries, and one that moves other atoms, or turns whole molecules, can give another size or the opposite sign.", "Protons move on this route. One that turns whole molecules or groups right over isn't tried, and may be far easier, with a polarisation of another size or the opposite sign.", "The reference was relaxed with its symmetry held, and is given with its own axes, origin and order of sites.", "The reference is the top of the path. Another route could be easier.", "The ideal field comes from the path's steepest slope of the energy against the polarisation, with the whole crystal turning over at once. Real crystals switch at far lower fields, by moving the walls between domains, if they don't break down first.", "Of two far references that were found, DFT was given only the one that a learned potential, PET-OMat, chose after relaxing each itself. No value here is the potential's.", "The remaining notes are on the crystal's structure and ground state.", "The gap in r²SCAN is typically 20 to 30% too narrow, by our tests."], "caution": "Some of these results are doubtful; see the notes after them.", "values": {"spontaneous_polarisation_μC_per_cm2": 14.6, "switching_barrier_upper_bound_meV_per_atom": 16.8, "polar_well_depth_upper_bound_meV_per_atom": 16.8, "ideal_switching_field_upper_bound_MV_per_cm": 28.0, "its_components_along_the_axes_μC_per_cm2": {"c": 14.6}, "quanta_between_branches_μC_per_cm2": {"c": 106}, "shifts_along_the_polarisation_Å": {"In": 0.0, "O1": -0.04, "O2": 0.04, "H": 0.12}, "reference_band_gap_eV": 2.68, "reference_energy_above_the_crystal_meV_per_atom": 16.8, "reference_structure": {"space_group": "Pnnm", "cell": {"a": 4.519, "b": 5.272, "c": 3.286}, "sites": [["In", "2a", 0, 0, 0], ["O", "4g", 0.2203, 0.3692, 0], ["H", "2c", 0, 0.5, 0]]}}, "structure": {"cell": {"a": 3.294, "b": 4.604, "c": 5.294}, "sites": [["In", "2a", 0, 0.2261, 0], ["O", "2a", 0, 0.0217, 0.3614], ["O", "2a", 0, 0.4842, 0.6377], ["H", "2a", 0, 0.3065, 0.5227]], "relaxed_in": "r²SCAN", "starting_structure": "a measured one from the Crystallography Open Database"}, "ground_state": {"method": "r²SCAN", "program": "dft", "energy_above_hull_meV_per_atom": 0, "magnetic_order": "none"}, "notes_on_the_results": {"notes": ["The shifts of the crystal's sites run from the reference to the crystal, and are measured from the mean of the O atoms. The largest shift in any direction is 0.29 Å, of H.", "The path has a gap at every point that was calculated.", "The search went on to far references, which take a large shear, or a shift of over 1.2 Å for some atom or 0.56 Å as a root mean square. Their paths' values are printed only for comparison, since a real crystal may well not switch by so long a route.", "A far one, in space group C222_1, lies 263 meV per atom above the crystal. Its unrelaxed path's barrier is 263 meV per atom, and it carries 14.6 μC/cm²."]}, "run_times": {"this_property": ["r²SCAN relaxation, 3 runs (8 atoms): from 8 s (120 k-points, 7 steps) to 15 s (96 k-points, 10 steps) on 4 vCPUs (AMD EPYC), summing to 31 s.", "r²SCAN single point, 2 runs (8 atoms): 7 s (480 k-points) and 9 s (500 k-points) on 4 vCPUs (AMD EPYC).", "r²SCAN single point with band energies, 4 runs (8 atoms): from 5 s (120 k-points, bands at 14 k-points) to 10 s (108 k-points, bands at 139 k-points) on 4 vCPUs (AMD EPYC), summing to 31 s.", "r²SCAN single point with Berry-phase polarisation, 16 runs (8 atoms): from 8 s (240 k-points) to 40 s (700 k-points) on 4 vCPUs (AMD EPYC), summing to 6.8 min.", "The learned potential PET-OMat, screening of polarisation-switching paths (8 atoms, 2 paths): 12 s on 4 vCPUs (AMD EPYC).", "Together these used 33 vCPU-minutes."]}}